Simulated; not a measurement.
{"formula": "SrMnPu2N4", "space_group": "Cmcm", "property": "effective masses", "method": {"name": "r²SCAN without spin–orbit coupling or phonons, as the bare bands' conductivity masses, averaged over each edge's carriers at 300 K", "program": "The DFT code and BoltzTraP2 26.3.1"}, "notes": ["A carrier's mass is the harmonic mean over directions.", "The distance to the next band is the least at one k-point, among the states within 0.1 eV of the edge.", "The masses are averaged over magnetic domains.", "The moments are held in their order, which a real crystal may have lost at 300 K. Another order, even of nearly the same energy, can halve or double a heavy mass.", "In reality an actinide's 5f bands are much changed by spin–orbit coupling and by correlation, which are left out, so the figures for any edge that is made of them are only a rough guide.", "The remaining notes are on the crystal's structure and ground state.", "A partly filled 5f shell has several states in r²SCAN, and a calculation can end in one that is up to 0.1 eV per atom above the lowest, with another gap and another ranking of the magnetic orders.", "r²SCAN puts the filled 5f levels of plutonium too high and the empty ones too low, so the real gap may be much wider than r²SCAN's.", "r²SCAN can choose the wrong magnetic order, or give one to a crystal that really has none."], "caution": "Some of these results are doubtful; see the notes after them.", "structure": {"cell": {"a": 3.522, "b": 11.741, "c": 11.738}, "sites": [["Sr", "4c", 0, 0.0962, 0.25], ["Mn", "4c", 0, 0.8294, 0.25], ["Pu", "8f", 0, 0.3688, 0.0499], ["N", "4a", 0, 0, 0], ["N", "4c", 0, 0.4184, 0.25], ["N", "8f", 0, 0.2581, 0.6099]], "relaxed_in": "r²SCAN", "starting_structure": "a calculated one from the Alexandria database"}, "values": {"electron_mass_mₑ": 9.9, "electron_masses_by_direction_mₑ": {"along b": 4.8, "along a": 16, "along c": 34}, "electron_density_of_states_mass_mₑ": 13, "effective_density_of_conduction_states_at_300_K_per_cm3": 1.2e+21, "distance_to_the_next_conduction_band_of_its_spin_eV": 0.0, "hole_mass_mₑ": 7.0, "hole_masses_by_direction_mₑ": {"along b": 4.8, "along c": 7.0, "along a": 13}, "hole_density_of_states_mass_mₑ": 13, "effective_density_of_valence_states_at_300_K_per_cm3": 1.2e+21, "distance_to_the_next_valence_band_of_its_spin_eV": 0.0}, "ground_state": {"method": "r²SCAN", "program": "dft", "energy_above_hull_meV_per_atom": 46, "magnetic_order": "antiferromagnetic"}, "notes_on_the_results": {"notes": ["HSE06 puts a band edge in another valley, so the masses may differ from these.", "The gap of these bands, 0.43 eV, is well under HSE06's, 1.31, so their edges may be other states than the real ones, or have other shapes.", "The real crystal may be a metal, without these band edges.", "The magnetic cell is twice as large as the crystal's primitive cell. That folds the bands, so the next band can be the same one, brought from another wavevector.", "The remaining notes are on the crystal's structure and ground state.", "The ground state's moments on plutonium are the spins alone, without the orbital moments that spin–orbit coupling brings. The real moments on plutonium, and their order, may be quite different, or they may vanish.", "In its magnetic order, a distortion shifts atoms by up to 0.03 Å, which is averaged out in the structure that is given.", "The ground state's band edges weren't searched for again with spin–orbit coupling, so its gap with that may be too wide."], "on_the_method": {"known_error": "We have no test on magnets or on bands as narrow as its electrons' and holes', whose masses depend strongly on the functional, and whose real carriers often hop as small polarons."}}, "run_times": {"this_property": ["r²SCAN single point with band energies, 8 runs (32 atoms, 90 k-points, spin-polarised): from 3.5 min (bands at 160 k-points) to 20 min (bands at 271 k-points) on 16 vCPUs, summing to 68 min.", "BoltzTraP2, band interpolation and Boltzmann transport (32 atoms, 26 bands, 534 irreducible k-points): 10 s on 4 vCPUs (Intel Xeon).", "Together these used 18 vCPU-hours."]}}